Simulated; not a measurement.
{"formula": "SrZrGeO5", "space_group": "C2/c", "property": "refractive index and optical absorption", "method": {"name": "r²SCAN by independent particles, moved to HSE06's gap, without excitons, local fields, phonons or spin–orbit coupling", "program": "dft", "known_error": "In our tests on 54 crystals with direct gaps over 1.2 eV, it missed the refractive index measured below the gap by 3% on average, while Abbe numbers were about a quarter too high, and absorption near the edge was often only half the measured."}, "notes": ["The remaining notes are on the crystal's structure and ground state.", "The gap in r²SCAN is typically 20 to 30% too narrow, by our tests."], "structure": {"cell": {"a": 6.985, "b": 9.364, "c": 7.526, "beta": 113.27}, "sites": [["Sr", "4e", 0, 0.3311, 0.25], ["Zr", "4a", 0, 0, 0], ["Ge", "4e", 0, 0.6822, 0.25], ["O", "4e", 0, 0.0754, 0.25], ["O", "8f", 0.1017, 0.2104, 0.6155], ["O", "8f", 0.184, 0.4344, 0.9128]], "relaxed_in": "r²SCAN", "starting_structure": "a calculated one from the Alexandria database"}, "values": {"refractive_index_at_long_wavelengths": 1.84, "electronic_permittivity": 3.38, "refractive_index_at_589_nm": 1.86, "refractive_index_at_589_nm_by_polarisation": {"nearly perpendicular to the bc plane": 1.83, "along b": 1.86, "at 5° from c": 1.91}, "birefringence_at_long_wavelengths": 0.073, "birefringence_at_589_nm": 0.08, "abbe_number": 44, "onset_of_direct_absorption_at_1_per_μm_eV": 5.91, "onset_above_band_gap_eV": 0.41, "onset_of_direct_absorption_at_10_per_μm_eV": 6.52, "direct_absorption_at_589_nm_per_μm": 0, "efficiency_of_an_ideal_solar_cell_0.5_μm_thick_by_direct_absorption_percent": 0.0}, "ground_state": {"method": "r²SCAN", "program": "dft", "energy_above_hull_meV_per_atom": 0, "magnetic_order": "none"}, "notes_on_the_results": {"notes": ["Every transition is moved up by 1.14 eV, which makes the least direct gap 5.49 eV, as in HSE06. That is also its band gap.", "The transition across r²SCAN's least direct gap, at Γ, is weak: its Kane energy 2|p|²/m is 0.19 eV, as a mean over polarisations. The first transition at that point whose mean Kane energy is 1 eV or more lies 0.38 eV higher.", "Direct absorption that is under 1 per μm, but can still matter in a thick piece, begins at the least direct gap of 5.49 eV.", "Some polarisation reaches 1 per μm at 5.84 eV, and at 6.31 eV all of them do, a spread of 0.47 eV. The first polarisation lies at 39° from c and the last at 10° from a, 85° apart.", "Up to 12 eV, the mean ε₂, smoothed, has a peak of 5.8 at 7.4 eV.", "The onsets share the error of HSE06's gap. In our tests on crystals other than halides to which it gave 4 to 6 eV, HSE06 missed 14 measured band gaps by 0.4 eV on average, nearly always too narrow, and 28 edges of absorption by as much, either way."]}, "run_times": {"this_property": ["HSE06 single point with band energies (16 atoms, 24 k-points, bands at 2 k-points): 25 s on 16 vCPUs (AMD EPYC).", "r²SCAN single point with independent-particle optics, 2 runs (16 atoms, 84 k-points): 25 s (1 k-point for the optics, 49 empty bands) and 6.1 min (69 empty bands) on 4 vCPUs (AMD EPYC).", "Together these used 33 vCPU-minutes."]}}